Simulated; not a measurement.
{"formula": "Rb3MnBr7", "space_group": "P4/mbm", "property": "Bader charges", "method": {"name": "r²SCAN+U+rVV10 (U = 1.7 eV on Mn), with Bader's analysis of the density", "program": "our DFT code", "known_error": "In our tests on over 100 crystals, our DFT code's and VASP's mean charges of an element differed by 0.01 e in the median, and by about 0.3 e at most, in perchlorates, where our DFT code's match a calculation with all the electrons."}, "notes": ["Sites are numbered by element in the order of the structure's list, and are given only where an element's atoms differ by 0.05 e or more.", "A Bader charge is not an oxidation state: in a salt it's usually smaller, and in an alloy it also counts how the atoms share the space.", "Our own script averages the atoms' charges, and gives any maximum of the density on a bond between two like atoms of a non-metal or metalloid to those atoms.", "The remaining notes are on the crystal's structure and ground state.", "In our tests on five chlorides and bromides, the gap in r²SCAN with a U was up to 1.5 eV too narrow.", "r²SCAN+U+rVV10 can choose the wrong magnetic order, or give one to a crystal that really has none."], "values": {"mean_charges_e": {"Rb": 0.87, "Mn": 1.44, "Br": -0.58}, "charges_of_unlike_sites_e": {"Br1": -0.83, "Br2": -0.53, "Br3": -0.53}, "mean_basin_volumes_Å3": {"Rb": 29.6, "Mn": 9.6, "Br": 38.4}}, "structure": {"cell": {"a": 10.108, "c": 7.186}, "sites": [["Rb", "2a", 0, 0, 0], ["Rb", "4h", 0.1735, 0.6735, 0.5], ["Mn", "2d", 0, 0.5, 0], ["Br", "2b", 0, 0, 0.5], ["Br", "4g", 0.1725, 0.6725, 0], ["Br", "8k", 0.3795, 0.8795, 0.2465]], "relaxed_in": "r²SCAN+U+rVV10 (U = 1.7 eV on Mn)", "starting_structure": "a calculated one from the Alexandria database"}, "ground_state": {"method": "r²SCAN+U+rVV10", "program": "our DFT code", "energy_above_hull_meV_per_atom": 76, "magnetic_order": "ferromagnetic"}, "run_times": {"this_property": ["Our DFT code, r²SCAN+U+rVV10 single point with Bader charges (22 atoms, 72 k-points, spin-polarised): 1.7 min on 16 vCPUs (Intel Xeon)."]}}